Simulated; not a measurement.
{"formula": "Hf2Ru3Ga", "space_group": "P4/mmm", "property": "relaxed structure and formation energy", "method": {"name": "r²SCAN", "program": "dft", "known_error": "On alloys and other crystals with few anions or none in our tests, it missed measured formation enthalpies by 0.05 eV per atom and volumes by 1.5% on average. Its competing phases and elements may have used any of our builds. Put on one zero, their energies agreed within 0.13 meV per atom in nine of ten, but about one magnetic run in fifty ended in another state."}, "notes": ["A learned potential took the relaxation's first steps, and DFT finished it. No distortion of lower symmetry was looked for, except any that an order of spins or orbitals brings, so the crystal may be unstable against one.", "The values with spin–orbit coupling rest on a further run, with no atom moved. All the others leave it out.", "The hull is built from a list of measured and predicted phases of these elements, in the same method. Most of those were relaxed by a learned potential and then loosely by DFT, which in a few left the potential's cell as it was.", "In our tests the cohesive energies of 22 transition metals missed by 0.4 eV per atom on average, and a compound carries its elements' errors in proportion.", "The states at the Fermi level are averaged over about 0.1 eV.", "A label such as Ru1 counts that element's sites, in the structure's order.", "The formation energy is relative to hcp Hf, hcp Ru and α-Ga.", "Our list of phases has no other structure of this formula, so none was compared."], "values": {"formation_energy_eV_per_atom": -0.724, "energy_above_hull_meV_per_atom": 11, "cohesive_energy_eV_per_atom": 6.47, "band_gap_eV": 0.0, "states_at_fermi_level_per_eV_per_atom": 0.34, "unenhanced_sommerfeld_coefficient_mJ_per_K2_per_mol_of_atoms": 0.81, "density_g_per_cm3": 12.83, "volume_Å3_per_atom": 15.74, "magnetic_order": "none", "formation_energy_with_spin_orbit_eV_per_atom": -0.731, "band_gap_with_spin_orbit_eV": 0.0, "states_at_fermi_level_with_spin_orbit_per_eV_per_atom": 0.35, "dimensions_of_bonding": 3, "is_polar": false, "nearest_neighbours_Å": {"Ru–Ga": 2.67, "Hf–Ru": 2.75}, "neighbours": {"Hf": "8 Ru (4 at 2.75 and 4 at 2.79 Å), 1 Ga at 3.00 Å and 5 Hf (4 at 3.19 and 1 at 3.29 Å)", "Ru1": "8 Hf at 2.79 Å and 6 Ru (4 at 3.19 and 2 at 3.21 Å)", "Ru2": "4 Ga at 2.67 Å, 4 Hf at 2.75 Å and 6 Ru (1 at 2.86, 4 at 3.19 and 1 at 3.21 Å)", "Ga": "8 Ru at 2.67 Å and 2 Hf at 3.00 Å"}, "shortest_distances_of_other_pairs_Å": {"Ga–Ga": 3.19}, "lowest_mixture_of_other_formulas": [{"formula": "Hf3Ru4Ga", "space_group": "R-3m", "share_of_atoms": 0.8, "formation_energy_eV_per_atom": -0.774, "structure_is_by_analogy": true}, {"formula": "HfRu3Ga2", "space_group": "P-3m1", "share_of_atoms": 0.2, "formation_energy_eV_per_atom": -0.582, "structure_is_from": "Alexandria"}], "energy_above_that_mixture_meV_per_atom": 11}, "structure": {"cell": {"a": 3.189, "c": 9.288}, "sites": [["Hf", "2g", 0, 0, 0.1769], ["Ru", "1c", 0.5, 0.5, 0], ["Ru", "2h", 0.5, 0.5, 0.346], ["Ga", "1b", 0, 0, 0.5]], "relaxed_in": "r²SCAN", "before_relaxation": {"source": "a calculated one from the Alexandria database", "space_group": "P4/mmm", "cell": {"a": 3.208, "c": 9.343}, "sites": [["Hf", "2g", 0, 0, 0.1771], ["Ru", "1c", 0.5, 0.5, 0], ["Ru", "2h", 0.5, 0.5, 0.3451], ["Ga", "1b", 0, 0, 0.5]]}}, "notes_on_the_results": {"notes": ["The relaxed crystal is itself among the listed phases, one from Alexandria.", "No lower state came from starting with parallel spins."]}, "run_times": {"relaxation_and_ground_state": ["The learned potential PET-MAD, first guess at the structure, which DFT may not use (6 atoms): 9 s on 4 vCPUs (AMD EPYC).", "r²SCAN single point, 5 runs (6 atoms): from 5 s (324 k-points, light settings) to 11 s (324 k-points, spin-polarised, light settings) on 4 vCPUs (AMD EPYC), summing to 47 s.", "r²SCAN relaxation (6 atoms, 392 k-points, 5 steps): 15 s on 4 vCPUs (AMD EPYC).", "r²SCAN relaxation (6 atoms, 968 k-points, 3 steps): 7 s on 16 vCPUs (AMD EPYC).", "r²SCAN single point with band energies (6 atoms, 432 k-points, bands at 234 k-points): 26 s on 4 vCPUs (AMD EPYC).", "r²SCAN single point with density of states (6 atoms, 200 k-points, 1,600-point k-mesh for the density of states): 19 s on 4 vCPUs (AMD EPYC).", "r²SCAN+SOC single point with density of states (6 atoms, 200 k-points, 1,600-point k-mesh for the density of states): 14 s on 16 vCPUs (AMD EPYC).", "Together these used 13 vCPU-minutes."]}}